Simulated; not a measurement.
{"material": "amorphous SiO₂/largely crystalline HfO₂ with an oxide layer of 50% Nd and 50% W", "family": "dipole layers between amorphous silica and largely crystalline hafnia", "design": {"dopant": "W", "codopant": "Nd", "share": 50}, "added_cations_1e14_per_cm2": {"Nd": 3.63, "W": 3.63}, "method": "Learned potentials made this structure. NEP89 quenched the two films, and PET-MAD relaxed them, and then, with every mass set to 25 u, melted the middle of the stack at 5000 K, held it at 3200 K for 4.5 ps, cooled it to 1400 K in 9 ps and then to 100 K, and relaxed it. r²SCAN in our DFT code at 500 eV (PAW, Γ point, dipole correction) then relaxed it for up to 12 steps, towards 0.12 eV/Å. Atoms tagged 0 stayed where the potentials put them, and those tagged 2 moved as one body. The undoped stacks' and crystalline oxides' values were calculated beforehand in our DFT code, with the same PAW files. A threshold shift is the vacuum step of a blank, which is the same stack with a layer of HfO₂, less this stack's. The learned potential is poor for open 4f shells, so it melted La in place of Nd, and only the DFT relaxation tells the two apart. There Nd is trivalent, with its 4f electrons held in the core, so their levels are left out of the gap.", "check_against_measurements": "This method missed its check: for six elements, differences between mean shifts were 0.32 V off, where 0.25 was allowed and predicting no change gives 0.44. That supports a large change's direction, and not its size. The other quantities are unchecked. No measured shift was compared for Nd. No measured shift was compared for W.", "limits": "There is no silicon channel, gate metal or fixed charge, and the layer was put at the interface by hand. The potentials have no explicit long-range electrostatics. PET-MAD's energies favour large dipoles more than r²SCAN's do, so it probably exaggerates differences between layers. The slab's free faces can set its gap. The melt's height is fixed by an assumed volume for each oxide, which the added thickness mostly repeats.", "note": "This is one small glass. Its step scatters from glass to glass by 0.6 to 1.2 V, depending on the layer, so only the mean of many is a prediction. A state's shares are as our DFT code divides it among the atoms, and another division would give other shares.", "caution": "Some of these results are doubtful; see the notes after them.", "zero_of_the_shifts": "The blank only adds HfO₂ to HfO₂, which should shift nothing, yet its vacuum step lies 0.26 ± 0.05 V from that of the stack with no layer, for an unknown cause. So the zero of these shifts is unsure by about that much, and those from the blank were mostly more negative than the measured ones.", "threshold_shift_of_all_cells_V": {"mean": -0.322, "standard_error": 0.081, "cells": 128, "mean_from_the_stack_with_no_layer": -0.058}, "r2SCAN": {"vacuum_step_hafnia_less_silica_eV": 0.861, "slab_gap_eV": 2.63, "highest_filled_state_shares": {"Si": 0.0, "O": 0.94, "Hf": 0.06, "Nd": 0.0, "W": 0.0}, "lowest_empty_state_shares": {"Si": 0.01, "O": 0.4, "Hf": 0.05, "Nd": 0.0, "W": 0.54}, "threshold_shift_V": -1.258, "largest_force_left_eV_per_angstrom": 0.111, "dopants": {"Nd": {"effective_coordination_number": 5.18, "oxygen_bond_angstrom": 2.378, "share_of_its_oxygens_on_Si": 0.55, "share_of_its_oxygens_on_Hf": 0.3}, "W": {"effective_coordination_number": 4.27, "oxygen_bond_angstrom": 1.818, "share_of_its_oxygens_on_Si": 0.06, "share_of_its_oxygens_on_Hf": 0.53}}, "Si_O_Si_bridges": 43, "oxygens_on_one_Si": 10, "O_O_bonds": 0}, "structure_from_the_learned_potentials": {"cell_angstrom": [10.5, 10.5, 31.0], "elements": "Si O O Si Si Si Si O O Si Si O Si O O O O O O Si O O Si O O O O Si O Si O Si O O O O O O Si O O O Si O Si O Si Si O Si O Si Si O O Si O O O O O O O Si O Si O O O O O O O O O O Hf O O O O O O Hf Hf O Hf Hf Hf Hf O Hf O O Hf Hf Hf O O O O O O Hf Hf O O O O O O O Hf O O Hf O O O O O Hf O Hf O O O O O O O Hf O Hf O Hf Hf O O O Hf O Hf Hf Nd W O O Nd W O O W O W O O O Nd O O O O O O Nd O O O O", "tags": "11100111110010101000110110011010100010101011100001110010100110110111010111121121121111111211121121112122112111212211122121112212122112112111221111111111111111111111111111", "positions_angstrom": [[0.7, 0.329, 13.859], [4.632, 5.101, 10.17], [3.845, 7.345, 10.72], [3.596, 3.694, 6.631], [5.059, 10.08, 8.451], [6.085, 4.985, 13.232], [2.131, 2.802, 14.053], [10.448, 10.233, 12.542], [2.155, 4.339, 13.545], [2.659, 7.981, 11.647], [6.963, 6.134, 8.218], [6.933, 4.547, 8.509], [10.472, 9.44, 11.066], [4.485, 0.013, 5.24], [5.643, 3.5, 12.738], [4.47, 0.942, 7.755], [3.575, 9.214, 12.318], [0.477, 1.61, 7.898], [4.698, 9.013, 7.303], [1.615, 8.083, 7.09], [3.614, 2.233, 13.606], [10.317, 5.888, 9.329], [4.222, 6.594, 6.584], [0.581, 4.756, 11.551], [6.169, 2.947, 10.091], [10.227, 4.294, 7.24], [6.672, 10.283, 8.617], [5.154, 6.987, 15.198], [5.066, 0.809, 12.153], [5.058, 1.201, 6.237], [5.912, 6.164, 12.09], [3.952, 9.093, 5.839], [10.2, 10.459, 9.795], [4.401, 7.62, 5.303], [2.312, 8.982, 5.881], [0.42, 6.954, 7.017], [1.087, 1.832, 13.311], [8.428, 6.353, 7.516], [4.668, 3.59, 9.692], [5.656, 6.439, 7.326], [1.472, 8.747, 10.885], [4.059, 3.789, 8.178], [4.853, 9.846, 11.416], [3.829, 2.756, 10.856], [7.609, 3.398, 9.416], [4.502, 2.638, 5.787], [7.608, 0.792, 7.718], [0.862, 3.185, 7.715], [8.03, 2.126, 8.59], [5.237, 6.496, 10.628], [3.701, 7.654, 14.934], [0.098, 4.47, 10.059], [9.959, 5.845, 7.756], [2.048, 3.235, 6.615], [9.366, 8.31, 11.16], [10.395, 0.1, 8.152], [6.515, 6.881, 9.645], [1.39, 3.783, 9.142], [3.802, 5.15, 5.982], [4.351, 9.971, 9.883], [6.101, 8.918, 11.578], [8.996, 0.065, 7.289], [10.483, 5.685, 14.053], [4.561, 2.362, 12.262], [0.916, 9.347, 7.891], [1.105, 5.425, 12.922], [9.049, 3.802, 10.131], [6.204, 8.038, 14.571], [6.688, 1.162, 6.402], [1.977, 6.83, 12.635], [2.917, 7.122, 7.499], [5.167, 5.456, 14.496], [3.774, 7.439, 22.237], [3.86, 2.782, 18.739], [7.13, 10.028, 19.483], [6.787, 0.268, 25.76], [8.732, 4.692, 15.26], [3.178, 0.454, 16.732], [8.717, 6.044, 24.119], [10.091, 5.316, 20.875], [4.612, 0.385, 19.303], [9.981, 4.004, 23.378], [7.307, 2.986, 19.079], [5.388, 3.337, 19.932], [2.734, 8.359, 20.659], [8.96, 5.136, 18.521], [2.616, 1.506, 20.009], [8.373, 4.374, 20.298], [0.27, 2.361, 22.352], [5.314, 5.844, 24.629], [9.082, 7.613, 21.944], [5.64, 2.381, 22.905], [4.656, 7.821, 19.7], [3.627, 9.436, 24.587], [5.717, 10.185, 21.014], [10.381, 5.995, 22.805], [7.653, 7.622, 23.413], [3.809, 10.1, 21.751], [7.449, 0.146, 13.509], [4.132, 4.932, 20.895], [6.699, 4.846, 25.603], [10.121, 3.512, 16.445], [0.419, 7.545, 23.883], [5.547, 9.887, 24.569], [5.498, 6.437, 21.085], [6.6, 8.422, 21.622], [7.461, 2.711, 23.67], [6.254, 6.182, 22.906], [7.308, 6.435, 19.979], [1.088, 8.142, 21.575], [2.039, 2.507, 23.504], [9.188, 10.156, 20.93], [2.791, 0.579, 23.332], [6.112, 7.915, 24.739], [2.248, 6.61, 19.545], [0.286, 6.186, 19.031], [4.101, 2.359, 21.455], [6.432, 0.3, 22.952], [4.673, 4.131, 23.606], [7.748, 8.014, 17.897], [3.56, 6.576, 25.131], [2.924, 4.122, 22.368], [5.448, 5.09, 18.685], [8.276, 8.386, 20.084], [8.595, 9.302, 24.031], [9.939, 0.836, 23.474], [6.607, 4.289, 21.306], [8.952, 2.431, 25.709], [9.385, 1.324, 17.906], [1.888, 5.67, 23.097], [4.507, 1.322, 24.156], [8.256, 1.202, 19.751], [7.924, 10.274, 16.215], [8.229, 0.96, 24.59], [10.432, 0.801, 15.333], [10.26, 9.351, 22.675], [8.353, 4.087, 24.804], [9.287, 2.579, 20.864], [1.446, 0.792, 21.579], [6.448, 1.625, 20.942], [2.51, 7.703, 23.887], [1.506, 9.634, 23.635], [7.192, 5.974, 17.768], [3.814, 6.406, 18.214], [4.233, 9.954, 14.643], [7.477, 1.064, 14.965], [7.163, 4.433, 16.406], [8.347, 2.602, 14.695], [7.805, 7.924, 12.699], [3.862, 9.837, 17.907], [10.0, 7.877, 19.325], [5.452, 6.753, 16.784], [8.702, 8.518, 16.303], [3.179, 5.213, 16.826], [0.246, 1.919, 16.862], [8.504, 6.57, 16.084], [2.366, 9.973, 19.374], [2.027, 2.625, 15.651], [1.394, 7.416, 15.545], [10.275, 8.855, 16.909], [5.302, 9.497, 16.956], [3.033, 8.199, 17.489], [1.386, 1.946, 18.248], [1.84, 9.83, 14.393], [0.652, 6.184, 17.129], [4.28, 3.381, 16.546], [1.672, 3.246, 20.974], [9.203, 8.475, 14.563], [7.651, 5.132, 13.592], [5.784, 1.462, 15.342]]}, "structure_after_r2SCAN": {"cell_angstrom": [10.5, 10.5, 31.0], "elements": "Si O O Si Si Si Si O O Si Si O Si O O O O O O Si O O Si O O O O Si O Si O Si O O O O O O Si O O O Si O Si O Si Si O Si O Si Si O O Si O O O O O O O Si O Si O O O O O O O O O O Hf O O O O O O Hf Hf O Hf Hf Hf Hf O Hf O O Hf Hf Hf O O O O O O Hf Hf O O O O O O O Hf O O Hf O O O O O Hf O Hf O O O O O O O Hf O Hf O Hf Hf O O O Hf O Hf Hf Nd W O O Nd W O O W O W O O O Nd O O O O O O Nd O O O O", "tags": "11100111110010101000110110011010100010101011100001110010100110110111010111121121121111111211121121112122112111212211122121112212122112112111221111111111111111111111111111", "positions_angstrom": [[0.899, 0.425, 13.764], [4.692, 5.155, 10.119], [3.923, 7.416, 10.642], [3.596, 3.694, 6.631], [5.059, 10.08, 8.451], [6.252, 5.078, 13.158], [2.295, 2.92, 13.935], [10.604, 10.336, 12.476], [2.317, 4.432, 13.369], [2.774, 8.083, 11.593], [6.963, 6.134, 8.218], [6.933, 4.547, 8.509], [10.584, 9.495, 11.051], [4.485, 0.013, 5.24], [5.836, 3.583, 12.662], [4.47, 0.942, 7.755], [3.73, 9.262, 12.286], [0.477, 1.61, 7.898], [4.698, 9.013, 7.303], [1.615, 8.083, 7.09], [3.82, 2.382, 13.62], [10.32, 5.893, 9.321], [4.222, 6.594, 6.584], [0.594, 4.825, 11.531], [6.175, 2.946, 10.075], [10.227, 4.294, 7.24], [6.672, 10.283, 8.617], [5.298, 7.113, 15.049], [5.166, 0.881, 12.133], [5.058, 1.201, 6.237], [6.004, 6.244, 12.015], [3.952, 9.093, 5.839], [10.225, 10.49, 9.784], [4.401, 7.62, 5.303], [2.312, 8.982, 5.881], [0.42, 6.954, 7.017], [1.335, 1.898, 13.16], [8.428, 6.353, 7.516], [4.688, 3.628, 9.687], [5.656, 6.439, 7.326], [1.606, 8.866, 10.824], [4.059, 3.789, 8.178], [4.973, 9.921, 11.379], [3.877, 2.843, 10.896], [7.62, 3.399, 9.418], [4.502, 2.638, 5.787], [7.608, 0.792, 7.718], [0.862, 3.185, 7.715], [8.03, 2.126, 8.59], [5.293, 6.55, 10.58], [3.85, 7.762, 14.763], [0.105, 4.481, 10.058], [9.959, 5.845, 7.756], [2.048, 3.235, 6.615], [9.528, 8.331, 11.164], [10.395, 0.1, 8.152], [6.572, 6.932, 9.605], [1.39, 3.783, 9.142], [3.802, 5.15, 5.982], [4.364, 10.035, 9.884], [6.24, 9.018, 11.451], [8.996, 0.065, 7.289], [10.678, 5.803, 14.022], [4.719, 2.455, 12.245], [0.916, 9.347, 7.891], [1.225, 5.521, 12.843], [9.056, 3.812, 10.13], [6.323, 8.173, 14.39], [6.688, 1.162, 6.402], [2.079, 6.927, 12.551], [2.917, 7.122, 7.499], [5.331, 5.552, 14.407], [3.983, 7.616, 22.029], [4.078, 2.917, 18.54], [7.339, 10.182, 19.3], [6.991, 0.426, 25.555], [8.902, 4.814, 15.162], [3.383, 0.631, 16.542], [8.921, 6.202, 23.915], [10.293, 5.468, 20.676], [4.844, 0.509, 19.076], [10.185, 4.162, 23.174], [7.516, 3.147, 18.884], [5.598, 3.506, 19.737], [2.927, 8.526, 20.46], [9.135, 5.309, 18.328], [2.807, 1.679, 19.837], [8.58, 4.525, 20.097], [0.463, 2.526, 22.163], [5.518, 6.002, 24.425], [9.283, 7.768, 21.741], [5.84, 2.552, 22.71], [4.829, 8.004, 19.48], [3.831, 9.594, 24.383], [5.915, 10.332, 20.816], [10.586, 6.159, 22.606], [7.857, 7.78, 23.209], [3.997, 10.274, 21.521], [7.679, 0.298, 13.279], [4.33, 5.1, 20.707], [6.903, 5.004, 25.399], [10.259, 3.632, 16.343], [0.623, 7.703, 23.679], [5.751, 10.045, 24.365], [5.689, 6.613, 20.892], [6.79, 8.576, 21.428], [7.665, 2.869, 23.466], [6.454, 6.338, 22.697], [7.497, 6.61, 19.779], [1.288, 8.277, 21.374], [2.243, 2.665, 23.3], [9.396, 10.311, 20.746], [2.995, 0.737, 23.128], [6.316, 8.073, 24.535], [2.441, 6.775, 19.352], [0.479, 6.35, 18.849], [4.305, 2.527, 21.255], [6.636, 0.458, 22.748], [4.877, 4.289, 23.402], [7.932, 8.203, 17.694], [3.764, 6.734, 24.927], [3.126, 4.282, 22.178], [5.632, 5.256, 18.512], [8.493, 8.549, 19.892], [8.799, 9.46, 23.826], [10.143, 0.994, 23.27], [6.812, 4.442, 21.104], [9.156, 2.589, 25.504], [9.582, 1.417, 17.761], [2.092, 5.828, 22.893], [4.711, 1.48, 23.952], [8.441, 1.357, 19.588], [8.149, 10.445, 16.005], [8.433, 1.118, 24.386], [10.638, 0.938, 15.194], [10.461, 9.509, 22.493], [8.557, 4.245, 24.6], [9.493, 2.736, 20.672], [1.651, 0.956, 21.383], [6.639, 1.777, 20.738], [2.714, 7.861, 23.683], [1.71, 9.792, 23.431], [7.36, 6.149, 17.607], [3.99, 6.536, 18.017], [4.389, 10.059, 14.542], [7.65, 1.194, 14.749], [7.318, 4.577, 16.259], [8.525, 2.74, 14.536], [7.87, 7.936, 12.574], [4.048, 9.981, 17.719], [10.191, 8.051, 19.093], [5.632, 6.939, 16.629], [8.873, 8.647, 16.094], [3.397, 5.367, 16.604], [0.421, 2.05, 16.731], [8.649, 6.712, 15.915], [2.572, 10.139, 19.159], [2.152, 2.8, 15.53], [1.613, 7.53, 15.406], [10.488, 8.934, 16.625], [5.464, 9.625, 16.721], [3.192, 8.352, 17.279], [1.575, 2.116, 18.101], [2.025, 9.912, 14.289], [0.854, 6.265, 16.971], [4.373, 3.436, 16.377], [1.873, 3.412, 20.775], [9.246, 8.587, 14.33], [7.823, 5.289, 13.454], [5.936, 1.543, 15.113]]}, "notes_on_the_results": {"known_limit": "Where our DFT code holds a lanthanide's 4f shell in the core, it uses pslibrary's PAW files with an added f projector. That projector was set by agreement with VASP, so a repeat in VASP isn't wholly independent. "}, "run_times": ["melt and quench of 2 cells with the learned potential PET-MAD, 64 runs (170 atoms): 2,180 to 5,684 s each on 4 vCPUs (AMD EPYC, Intel Xeon).", "r²SCAN relaxation in our DFT code, 128 runs (170 atoms): 143 to 1,262 s each on 16 vCPUs (AMD EPYC, Intel Xeon).", "HSE06 single point in our DFT code, 4 runs (170 atoms): 430 to 771 s each on 16 vCPUs (AMD EPYC, Intel Xeon)."]}